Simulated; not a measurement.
{"step": "Si–H–Si → Si–Si + H on a nearby anion, in a cell of charge +1", "site": "a vacancy of O", "place": "5.7 Å into the amorphous SiO₂ from interface 1, Si(001) under SiO₂", "stack": "SiO₂ on Si(001) (model 3)", "series": ["the reactions of one O vacancy (at O153, a vacancy of O) in a stack of SiO₂ on Si(001) (model 3), by the reagent", "the step Si–H–Si → Si–Si + H on a nearby anion, in a cell of charge +1, at the O vacancy of amorphous SiO₂ in a stack of SiO₂ on Si(001) (model 3), by its depth at interface 1, Si(001) under SiO₂", "Si–H–Si → Si–Si + H on a nearby anion, in a cell of charge +1, at the vacancy that O153 leaves in a stack of SiO₂ on Si(001) (model 3), and in stacks of the same bonding, by the channel's share of Ge"], "model": "The clean cell has 208 atoms and is 10.9 × 10.9 Å in the plane. It repeats 18 Å of Si and 12 Å of amorphous SiO₂, with no vacuum. In the plane the Si has r²SCAN's lattice constant (a = 5.444 Å). The film is one small, fully bonded network of about 2.2 g/cm³, which stands in for the glass. The channel's atoms with one, two and three bonds to O number 2, 5 and 2 at interface 1, and 2, 5 and 0 at interface 2. The cell is one of 48 networks that were annealed by switching bonds under a model of springs, with six H atoms on chosen sorts of site. The learned potential PET-MAD relaxed the lowest, and r²SCAN chose among eight for a low energy, a clean gap, a small field in the channel and a usual density. The cell was aged until 47 anneals and pushes with PET-MAD proposed nothing that r²SCAN put 0.01 eV lower. r²SCAN then relaxed its atoms and its period. A real interface has many local structures, and this is only one. The disorder of so small a cell leaves a built-in field of about 0.5 V/nm in the film, in HSE06, which shifts its levels with depth.", "method": "Plane-wave PAW DFT in our DFT code, with waves that fade out about a cutoff of 510 eV and end at 561, the one k-point (¼, ¼, ¼) and 0.01 eV of Gaussian smearing. A model of springs sketched routes for this step, with its possible partners and the sides from which they meet. A learned potential followed those, and proposed 4 routes. The meta-GGA r²SCAN took a single point at each one's top, and relaxed the ends of each, with all atoms free in a fixed lattice. It ran a climbing-image nudged elastic band of five inner images on 3 of them, and the one with about the lowest top is given, with a preference for the named bonds and for low ends. The screened hybrid HSE06 then relaxed that route's ends and band again. The values in the double range-separated hybrid HISS are single points on HSE06's structures. A charge's periodic images are removed by this study's own solution of Komsa and Pasquarello's model for layered dielectrics. A band edge is the bulk's in the same functional, lined up by the potential in its layer. Every functional's start, top and end were solved with a search for lower electronic states. This is one step at one site of one model, and another mechanism can be lower. The energies have no vibrations, tunnelling or temperature.", "known_errors": "Against 10 measured activation energies of H₂'s reaction with dangling bonds and of the H's loss, with zero-point terms, HSE06 was 0.35 eV off on average (16% of their size). That missed our marks, but beat predicting no change between like cases. The others' mean misses were: HISS 0.36 eV (17%), r²SCAN 0.39 eV (18%). At the Si and Ge of a channel, its barriers counted from H₂ in the gas were on average 0.33 eV too low (21%), and its energies to free an H atom 0.48 eV too high (18%). Some of the measured barriers count from H₂ dissolved in the oxide, which could move that first error by 0.1 eV (6%) either way. Those are all in Si, SiGe, SiC or SiO₂, and no other material's, passivant's or step's energy was checked. In 162 cases drawn at random, a wider search from another seed found a top over 0.1 eV lower in r²SCAN for 11, by up to 1.05 eV (65% of its barrier). In 124 cases, VASP's r²SCAN barrier on the same structures differed by 0.01 eV on average (0.9%).", "conventions": "The reaction energy is the end's less the start's. Each is this route's own local minimum, with the reactants or the products side by side, and their lowest form can lie well under it. Atoms keep their numbers in the clean stack, but for added ones and the site's own H, which follow those, and z runs across the layers. Each near atom is given in one periodic image, so a bond may cross the cell's edge. An IAO charge is an atom's charge in our DFT code's intrinsic atomic orbitals. This thin cell's gap is wider than the bulk's, so it can hold a carrier on atoms that it would leave in a thick layer.", "bonds_in_HSE06": {"broken": ["Si118–H209", "Si137–H209"], "formed": ["Si118–Si137", "O193–H209"]}, "barrier_eV": {"HSE06": 2.49, "HISS": 2.76, "r²SCAN": 2.49}, "reverse_barrier_eV": {"HSE06": 1.82, "HISS": 1.88, "r²SCAN": 1.76}, "reaction_energy_eV": {"HSE06": 0.67, "HISS": 0.88, "r²SCAN": 0.73}, "agreement_of_the_functionals": {"spread_of_the_barrier": "0.27 eV, or 11% of HSE06's barrier", "all_give_the_reaction_energy_one_sign": true}, "paths": {"HSE06": {"distance_along_it_angstrom": [0.0, 0.81, 1.75, 2.64, 3.91, 5.0, 5.94], "uncorrected_energy_eV": [0.0, 0.33, 2.49, 1.22, 1.0, 0.82, 0.67], "lengths_angstrom": {"Si118–Si137": [3.4, 3.28, 2.91, 2.6, 2.55, 2.54, 2.56], "Si118–H209": [1.66, 1.61, 1.98, 2.54, 3.39, 4.09, 4.44], "Si137–H209": [1.78, 1.7, 1.7, 2.21, 2.35, 2.34, 2.37], "O193–H209": [2.5, 2.18, 1.28, 0.98, 0.97, 0.97, 1.01]}}, "r²SCAN": {"distance_along_it_angstrom": [0.0, 0.89, 1.76, 2.68, 3.81, 4.97, 5.93], "uncorrected_energy_eV": [0.0, 0.45, 2.48, 1.29, 1.1, 0.89, 0.73], "lengths_angstrom": {"Si118–Si137": [3.38, 3.23, 2.88, 2.57, 2.53, 2.53, 2.54], "Si118–H209": [1.66, 1.61, 1.98, 2.56, 3.31, 4.06, 4.43], "Si137–H209": [1.76, 1.68, 1.7, 2.24, 2.35, 2.35, 2.37], "O193–H209": [2.5, 2.12, 1.28, 0.99, 0.97, 0.97, 1.02]}}}, "hydrogen's_vibrations_in_r²SCAN": {"moving_atoms_with_all_others_held": ["H209"], "harmonic_modes_per_cm": {"start": [819, 916, 1587], "top": ["1307i", 786, 1713], "end": [825, 1347, 2626]}, "zero_point_energy_to_add_eV": {"barrier": {"H": -0.051, "D": -0.036}, "reverse_barrier": {"H": -0.142, "D": -0.101}, "reaction_energy": {"H": 0.091, "D": 0.065}}}, "rates": {"about": "Estimates as (kT/h) exp(−barrier/kT), with any zero-point term above, and with no entropy or tunnelling. They are for atoms that already lie as at that end, so the supply of a reactant isn't in them. A barrier under 0.15 eV has none, nor has a path with no top between its ends, or an end that is held or that lies over a dip. The isotope ratio is from the harmonic partition functions of the modes above. An error of 0.1 eV is a factor of 18 at 125 °C, and of 6 at 400 °C.", "forward at 125 °C": {"log10_per_second": {"HSE06": -18.0, "HISS": -21.4, "r²SCAN": -18.0}, "spread_in_decades": 3.4, "rate_over_that_with_D_for_every_moving_H": 1.6}, "forward at 400 °C": {"log10_per_second": {"HSE06": -5.1, "HISS": -7.1, "r²SCAN": -5.1}, "spread_in_decades": 2.0, "rate_over_that_with_D_for_every_moving_H": 1.5}, "reverse at 125 °C": {"log10_per_second": {"HSE06": -8.3, "HISS": -9.1, "r²SCAN": -7.6}, "spread_in_decades": 1.5, "rate_over_that_with_D_for_every_moving_H": 3.4}, "reverse at 400 °C": {"log10_per_second": {"HSE06": 0.6, "HISS": 0.1, "r²SCAN": 1.0}, "spread_in_decades": 0.9, "rate_over_that_with_D_for_every_moving_H": 2.1}}, "electrons_in_HSE06": {"gap of Si, eV": 1.13, "start": {"iao_charges": {"H209": -0.27, "Si118": 1.77, "Si137": 1.79, "O193": -0.9}, "localised orbitals over the valence edge of Si": [{"eV": 1.24, "spin": "both", "filling": 0.0, "largest_shares": {"H209": 0.25, "Si137": 0.21, "Si118": 0.16, "O201": 0.05}}]}, "top": {"iao_charges": {"H209": 0.22, "Si118": 1.5, "Si137": 1.55, "O193": -0.84}, "localised orbitals over the valence edge of Si": [{"eV": 1.71, "spin": "both", "filling": 0.0, "largest_shares": {"Si137": 0.14, "H209": 0.07, "Si118": 0.05, "O201": 0.04}}]}, "end": {"iao_charges": {"H209": 0.41, "Si118": 1.49, "Si137": 1.32, "O193": -0.76}}}, "ends_in_HSE06": {"start": [{"atom": "H209", "bonds_angstrom": {"Si118": 1.662, "Si137": 1.776}, "bond_angles_degrees": [163.8]}, {"atom": "Si118", "bonds_angstrom": {"O176": 1.573, "O159": 1.592, "O194": 1.595, "H209": 1.662}, "bond_angles_degrees": [98.1, 103.0, 110.3, 112.9, 114.9, 115.5]}, {"atom": "Si137", "bonds_angstrom": {"O201": 1.579, "O198": 1.58, "O193": 1.585, "H209": 1.776}, "bond_angles_degrees": [95.7, 97.4, 110.6, 110.6, 118.1, 120.2]}, {"atom": "O193", "bonds_angstrom": {"Si137": 1.585, "Si132": 1.661}, "bond_angles_degrees": [146.1]}], "end": [{"atom": "H209", "bonds_angstrom": {"O193": 1.013}}, {"atom": "Si118", "bonds_angstrom": {"O176": 1.603, "O194": 1.627, "O159": 1.633, "Si137": 2.559}, "bond_angles_degrees": [103.5, 107.3, 107.9, 109.7, 110.2, 117.9]}, {"atom": "Si137", "bonds_angstrom": {"O198": 1.613, "O201": 1.621, "O193": 1.826, "Si118": 2.559}, "bond_angles_degrees": [100.3, 103.9, 105.2, 106.7, 114.0, 124.2]}, {"atom": "O193", "bonds_angstrom": {"H209": 1.013, "Si132": 1.755, "Si137": 1.826}, "bond_angles_degrees": [104.8, 109.7, 138.2]}]}, "near_atoms_in_HSE06_angstrom": {"start": {"H209": [0.09, 1.29, -0.24], "O193": [-0.65, -0.99, -0.93], "Si137": [-0.7, 0.45, -1.59], "Si118": [0.98, 1.64, 1.12], "O194": [1.07, 0.23, 1.86], "Si132": [-1.46, -2.11, 0.0], "O198": [-2.06, 1.24, -1.56], "O180": [-2.34, -1.25, 1.04], "O201": [0.07, 0.72, -2.94], "O176": [2.3, 2.11, 0.42], "O182": [-0.43, -3.02, 0.82], "O159": [0.27, 2.8, 1.95], "Si116": [1.31, -0.41, 3.37], "O158": [-2.4, -3.05, -0.9], "O168": [-4.15, -0.32, -0.53], "O188": [-1.8, -2.37, -3.27], "Si117": [-3.06, 2.17, -2.49], "Si121": [3.88, 2.48, 0.27], "Si125": [0.36, 0.46, -4.59], "Si140": [-0.81, 4.01, 2.28], "O146": [2.53, 0.44, 4.02], "O152": [-0.08, -1.1, -4.75], "Si127": [-2.91, -3.2, -2.44], "O179": [1.72, 4.15, -2.01], "O200": [-2.8, 1.95, -4.07], "Si123": [-1.34, -2.15, -4.79], "O157": [-4.38, -2.6, -2.61]}, "top, those over 0.1 Å from the start": {"H209": [0.0, 0.0, 0.0], "O193": [-0.58, -0.87, -0.73], "Si137": [-0.58, 0.66, -1.46], "Si118": [0.85, 1.53, 0.93], "O198": [-2.01, 1.34, -1.49], "O176": [2.21, 2.03, 0.28], "O159": [0.16, 2.72, 1.78], "Si121": [3.78, 2.44, 0.25]}, "end, those over 0.1 Å from the start": {"H209": [-0.97, -1.45, -2.02], "O193": [-0.78, -1.05, -1.11], "Si137": [-0.49, 0.74, -1.28], "Si118": [0.76, 1.49, 0.82], "O194": [0.98, 0.17, 1.74], "O198": [-1.98, 1.36, -1.41], "O201": [0.12, 0.8, -2.78], "O176": [2.18, 1.99, 0.25], "O159": [0.12, 2.7, 1.7], "Si116": [1.27, -0.39, 3.26], "O188": [-1.73, -2.34, -3.16], "Si117": [-2.98, 2.21, -2.4], "Si121": [3.74, 2.42, 0.26], "Si125": [0.37, 0.53, -4.42], "Si140": [-0.84, 3.94, 2.19], "O146": [2.51, 0.43, 3.92], "O152": [-0.06, -1.05, -4.6], "O200": [-2.71, 1.96, -3.98]}}, "other_routes_in_r²SCAN": ["Its top lies 0.02 eV under the given one's, and in it Si137–O188 also breaks and Si137–H209 doesn't change as named.", "Its top lies 0.08 eV over the given one's."], "run_times": ["r²SCAN relaxation in our DFT code (208 atoms): 37 s on 16 vCPUs (AMD EPYC).", "r²SCAN single point with a search for lower states in our DFT code (208 atoms): 67 s on 16 vCPUs (AMD EPYC).", "sketches of the reaction's routes from a model of springs: 5 s on 2 vCPUs (AMD EPYC).", "searches for saddles and their ends with a learned potential, and not DFT (208 atoms): 20 s on one shared H100.", "r²SCAN single point in our DFT code, 4 runs (208 atoms): 29 to 58 s each on 16 vCPUs (AMD EPYC, Intel Xeon).", "r²SCAN relaxation of a reaction's end in our DFT code, 8 runs (208 atoms): 51 to 134 s each on 16 vCPUs (AMD EPYC, Intel Xeon).", "r²SCAN elastic band in our DFT code, 3 runs (208 atoms): 624 to 726 s each on 16 vCPUs (Intel Xeon).", "r²SCAN single point with a search for lower states in our DFT code, 3 runs (208 atoms): 10 s each on one H100.", "HSE06 relaxation in our DFT code (208 atoms): 17 s on one H200.", "HSE06 single point with a search for lower states in our DFT code (208 atoms): 27 s on one H200.", "HSE06 relaxation of a reaction's end in our DFT code, 2 runs (208 atoms): 12 s each on one H100.", "HSE06 elastic band in our DFT code (208 atoms): 91 s on one H100.", "HSE06 single point with a search for lower states in our DFT code, 3 runs (208 atoms): 26 to 27 s each on one H100.", "HISS single point with a search for lower states in our DFT code, 3 runs (208 atoms): 40 to 42 s each on one H100.", "HISS single point with a search for lower states in our DFT code (208 atoms): 50 s on one H200.", "r²SCAN displacements of hydrogen in our DFT code, 3 runs (208 atoms): 165 to 184 s each on 16 vCPUs (AMD EPYC 9755, Intel Xeon 6975P-C)."]}